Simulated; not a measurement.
{"formula": "Sr2NiIrO6", "space_group": "P2_1/c", "property": "effective masses", "method": {"name": "r²SCAN+U without spin–orbit coupling or phonons, as the bare bands' conductivity masses, averaged over each edge's carriers at 300 K", "program": "The DFT code and BoltzTraP2 26.3.1"}, "notes": ["A carrier's mass is the harmonic mean over directions.", "The distance to the next band is the least at one k-point, among the states within 0.1 eV of the edge.", "Spin–orbit coupling on its heavy atoms can change the masses markedly.", "The moments are held in their order, which a real crystal may have lost at 300 K. Another order, even of nearly the same energy, can halve or double a heavy mass.", "Values are capped at 50 mₑ. A heavier mass is only rough, and the interpolation's noise can make it far too light.", "These masses can depend strongly on the U, and with the same U two codes differed by a quarter in one of our tests. Real carriers in such a crystal may hop as small polarons, which are left out.", "The remaining notes are on the crystal's structure and ground state.", "With spin–orbit coupling a gap in r²SCAN+U is usually too narrow, so it needn't be nearer the real one than the gap without.", "The magnetic orders were compared without spin–orbit coupling, which is strong on Ir, and can change which is lowest.", "r²SCAN+U can choose the wrong magnetic order, or give one to a crystal that really has none."], "caution": "Some of these results are doubtful; see the notes after them.", "structure": {"cell": {"a": 5.58, "b": 5.548, "c": 9.641, "beta": 125.27}, "sites": [["Sr", "4e", 0.2525, 0.019, 0.7497], ["Ni", "2a", 0, 0, 0], ["Ir", "2d", 0.5, 0, 0.5], ["O", "4e", 0.2084, 0.0036, 0.2575], ["O", "4e", 0.2591, 0.7177, 0.0263], ["O", "4e", 0.3098, 0.2307, 0.0257]], "relaxed_in": "r²SCAN+U (U = 2.4 eV on Ni)", "starting_structure": "a calculated one from the Alexandria database"}, "values": {"electron_mass_mₑ": 3.6, "electron_masses_by_direction_mₑ": {"at 3° from a": 1.9, "at 3° from the normal to the ab plane": 3.3, "along b": "over 50"}, "electron_density_of_states_mass_mₑ": 9.3, "effective_density_of_conduction_states_at_300_K_per_cm3": 7.1e+20, "distance_to_the_next_conduction_band_of_its_spin_eV": 0.0, "hole_mass_mₑ": 6.0, "hole_masses_by_direction_mₑ": {"normal to the ab plane": 3.2, "along b": 9.2, "along a": 13}, "hole_density_of_states_mass_mₑ": 13, "effective_density_of_valence_states_at_300_K_per_cm3": 1.2e+21, "distance_to_the_next_valence_band_of_its_spin_eV": 0.0}, "ground_state": {"method": "r²SCAN+U", "program": "dft", "energy_above_hull_meV_per_atom": 0, "magnetic_order": "antiferromagnetic"}, "notes_on_the_results": {"notes": ["Electrons: 1.94 mₑ at 3° from a, 3.30 at 3° from the normal to the ab plane and 270 along b, with a harmonic mean of 3.64. Their density-of-states mass, with all bands and valleys, is 9.32 mₑ. At the edge's own wavevector, the next band of its spin lies 0.12 eV higher. Among the states within 0.1 eV of the edge, that vertical distance falls to zero.", "The gap of these bands, 0.87 eV, is well under HSE06's, 2.00, but HSE06 can overstate the gaps of such compounds, so either may be the nearer.", "The magnetic cell is twice as large as the crystal's primitive cell. That folds the bands, so the next band can be the same one, brought from another wavevector.", "The remaining notes are on the crystal's structure and ground state.", "In its magnetic order, a distortion shifts atoms by up to 0.02 Å, which is averaged out in the structure that is given.", "The ground state's band edges weren't searched for again with spin–orbit coupling, so its gap with that may be too wide.", "The crystal has moments on Ir, which has no U, and in our tests on such compounds the gap in r²SCAN+U was typically a third of HSE06's."], "on_the_method": {"known_error": "We have no test on magnets or on bands as narrow as its electrons' and holes', whose masses depend strongly on the functional and the U, and whose real carriers often hop as small polarons."}}, "run_times": {"this_property": ["r²SCAN+U single point with band energies, 9 runs (40 atoms, 96 k-points, spin-polarised): from 1.9 min (bands at 2 k-points) to 7.2 min (bands at 268 k-points) on 16 vCPUs (AMD EPYC), summing to 42 min.", "BoltzTraP2, band interpolation and Boltzmann transport (40 atoms, 24 bands, 593 irreducible k-points): 30 s on 4 vCPUs (AMD EPYC).", "Together these used 11 vCPU-hours."]}}